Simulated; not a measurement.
{"formula": "CoAuAl2", "space_group": "P4/mmm", "property": "orbital make-up of the electronic states", "method": {"name": "r²SCAN, with Löwdin's projections of the states", "program": "our DFT code", "known_error": "In our tests on 61 crystals, our DFT code and VASP agreed within 0.05 eV on a centre and 1 point on a share nine times in ten, but another choice of orbitals often changes a share by 10 to 60% of itself, and typically moves a centre by 0.1 eV, or by 0.3 for an early metal's d and 0.7 for a metal's p."}, "notes": ["Our DFT code projects the states on free atoms' orbitals, made orthogonal by Löwdin's method, and our own script averages over energy, so counts and shares are approximate.", "A shell's centre is the mean energy of the middle 80% of its filled states, over all its element's atoms, and its marks are the means around their 10% and 90% points. Its count includes its share of the bonds, so a formally empty shell has one too.", "Energies are from the Fermi level, and states are counted down to −12 eV, or −17 for Al 3p. A shell may have gaps between its marks, so its centre is a mean and needn't be a level. Weight in a distant band can pull a mark far out, and the centre too.", "Densities of states are of both spins, and are converged to about 5%, except beside narrow peaks and in dips. Those at the Fermi level are averaged over about 0.1 eV, so beside a steep edge they take in its tail.", "The rest of the states lies in shells that aren't named, such as most elements' outer s, or in no orbital, as between the atoms. Most metals' empty p shells aren't projected on, so their neighbours' counts and shares take in part of that weight.", "These states are calculated without spin–orbit coupling, which would split Au 5d.", "The remaining notes are on the crystal's structure and ground state.", "r²SCAN puts the magnetic metals Cr, Fe and Co too low in energy beside many of their compounds, so one that has been made can seem unstable, most of all where that element is among its competing phases.", "r²SCAN can give a metal moments that are too large, or that the real one lacks, and can choose the wrong order."], "values": {"filled_shells": {"Co 3d": {"electrons_per_atom": 8.0, "centre_eV": -2.42, "lower_mark_eV": -4.2, "upper_mark_eV": -1.2}, "Au 5d": {"electrons_per_atom": 9.6, "centre_eV": -6.24, "lower_mark_eV": -7.9, "upper_mark_eV": -4.0}, "Al 3p": {"electrons_per_atom": 2.4, "centre_eV": -4.9, "lower_mark_eV": -9.1, "upper_mark_eV": -1.3}}, "states_at_the_fermi_level_per_eV_per_atom": 0.17, "mean_states_per_eV_per_atom_in_ranges_from_the_fermi_level": {"−1.5 to 0 eV": 0.41, "−0.3 to 0 eV": 0.19, "0 to 0.3 eV": 0.21, "0 to 1.5 eV": 0.33}, "shares_at_the_fermi_level_percent": {"Al 3p": 38, "Co 3d": 30, "Au 5d": 8, "the rest": 25}, "states_at_the_fermi_level_per_eV_per_atom_of_its_element": {"Co 3d": 0.21, "Au 5d": 0.056, "Al 3p": 0.13}}, "structure": {"cell": {"a": 3.023, "c": 6.006}, "sites": [["Co", "1a", 0, 0, 0], ["Au", "1b", 0, 0, 0.5], ["Al", "2h", 0.5, 0.5, 0.2192]], "relaxed_in": "r²SCAN", "starting_structure": "a calculated one from the Alexandria database"}, "ground_state": {"method": "r²SCAN", "program": "our DFT code", "energy_above_hull_meV_per_atom": 60, "magnetic_order": "antiferromagnetic"}, "notes_on_the_results": {"notes": ["Within 1.5 eV of the Fermi level the density of states, per eV and atom and averaged over about 0.1 eV, is highest (0.89) at the lower end of that range. Within 1.5 eV of the Fermi level it is lowest (0.17) at the Fermi level."]}, "run_times": {"this_property": ["Our DFT code, r²SCAN single point with density of states (8 atoms, 432 k-points, 2,904-point k-mesh for the density of states, spin-polarised): 15 s on 16 vCPUs (AMD EPYC)."]}}